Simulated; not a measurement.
{"formula": "Ag3Sn", "space_group": "Pmm2", "property": "relaxed structure and formation energy", "method": {"name": "r²SCAN", "program": "dft", "known_error": "On alloys and other crystals with few anions or none in our tests, it missed measured formation enthalpies by 0.05 eV per atom and volumes by 1.5% on average. Its competing phases and elements may have used one too. Put on one zero, their energies agreed within 0.13 meV per atom in nine of ten, but about one magnetic run in fifty ended in another state."}, "notes": ["A learned potential took the relaxation's first steps, and DFT finished it. No distortion of lower symmetry was looked for, except any that an order of spins or orbitals brings, so the crystal may be unstable against one.", "The values with spin–orbit coupling rest on a further run, with no atom moved. All the others leave it out.", "The hull is built from a list of measured and predicted phases of these elements, in the same method. Most of those were relaxed by a learned potential and then loosely by DFT, which in a few left the potential's cell as it was.", "In our tests the cohesive energies of 22 transition metals missed by 0.4 eV per atom on average, and a compound carries its elements' errors in proportion.", "The states at the Fermi level are averaged over about 0.1 eV.", "A label such as Ag1 counts that element's sites, in the structure's order.", "The formation energy is relative to fcc Ag and grey Sn.", "r²SCAN puts grey tin, the reference for Sn, about 0.1 eV per atom too far below white tin, the metal (against the real difference in Mehl et al., arXiv:2010.07168). So a metal's formation energy can be about 0.1 eV too high for each Sn atom, as our fit to measured intermetallics also finds, with a wide scatter. That changes its energy above the hull only where elemental Sn is a competing phase."], "structure": {"cell": {"a": 3.108, "b": 4.725, "c": 5.191}, "sites": [["Ag", "1a", 0, 0, 0], ["Ag", "1b", 0, 0.5, 0.3232], ["Ag", "1c", 0.5, 0, 0.4845], ["Sn", "1d", 0.5, 0.5, 0.8214]], "relaxed_in": "r²SCAN", "before_relaxation": {"source": "a calculated one from the Alexandria database", "space_group": "Pmm2", "cell": {"a": 3.194, "b": 4.755, "c": 5.173}, "sites": [["Ag", "1a", 0, 0, 0], ["Ag", "1b", 0, 0.5, 0.3326], ["Ag", "1c", 0.5, 0, 0.4898], ["Sn", "1d", 0.5, 0.5, 0.8321]]}}, "values": {"formation_energy_eV_per_atom": 0.067, "energy_above_hull_meV_per_atom": 67, "cohesive_energy_eV_per_atom": 2.9, "band_gap_eV": 0.0, "states_at_fermi_level_per_eV_per_atom": 0.3, "unenhanced_sommerfeld_coefficient_mJ_per_K2_per_mol_of_atoms": 0.7, "density_g_per_cm3": 9.64, "volume_Å3_per_atom": 19.05, "magnetic_order": "none", "formation_energy_with_spin_orbit_eV_per_atom": 0.069, "band_gap_with_spin_orbit_eV": 0.0, "states_at_fermi_level_with_spin_orbit_per_eV_per_atom": 0.3, "dimensions_of_bonding": 3, "is_polar": true, "nearest_neighbours_Å": {"Ag–Ag": 2.9, "Ag–Sn": 2.94}, "neighbours": {"Ag1": "8 Ag at 2.90 to 3.11 Å and 4 Sn at 2.98 Å [anticuboctahedron]", "Ag2": "8 Ag (2 at 2.90, 4 at 2.95 and 2 at 3.11 Å) and 4 Sn (2 at 3.02 and 2 at 3.03 Å) [anticuboctahedron]", "Ag3": "2 Sn at 2.94 Å and 10 Ag at 2.95 to 3.11 Å [anticuboctahedron]", "Sn": "10 Ag at 2.94 to 3.03 Å and 2 Sn at 3.11 Å [anticuboctahedron]"}, "lowest_mixture_of_other_formulas": [{"formula": "Ag", "share_of_atoms": 0.75}, {"formula": "Sn", "share_of_atoms": 0.25}], "energy_above_that_mixture_meV_per_atom": 67}, "measured": ["Measured on Ag3Sn (Pmmn): band gap 0 eV (a metal, no gap).", "Measured on Ag3Sn (Cu3Ti type (oP8), Pmmn): density 9.93 g/cm³.", "Measured on Ag3Sn (Pmmn): density 9.83 g/cm³ (aged filings).", "Measured on Ag3Sn (Pmmn): formation enthalpy -16.8 kJ/mol, or -0.0435 eV/atom (298 K).", "Measured on Ag3Sn (Pmmn): formation enthalpy -18.76 kJ/mol (298.15 K, solid-state EMF at 327-427 K).", "Measured on Ag3Sn (ε, Pmmn): formation enthalpy -16.7 kJ/mol (298 K, nominal composition Ag0.744Sn0.256, tin solution calorimetry).", "Measured on Ag3Sn (Pmmn): volume 18.49 Å³/atom (diffraction)."], "notes_on_the_results": {"notes": ["Another structure of this formula, one built by analogy in space group Cmcm, lies 49 meV per atom below the crystal. That structure has a formation energy of 0.018 eV per atom and 18.9 Å³ per atom, and is listed with 32 atoms in its primitive cell. On its own mesh of k-points, that structure's gap is zero in r²SCAN.", "Another structure of this formula, a measured one (COD 9011118) in space group Pmmn, lies 47 meV per atom below the crystal.", "No lower state came from starting with parallel spins."]}, "run_times": {"relaxation_and_ground_state": ["The learned potential PET-MAD, first guess at the structure, which DFT may not use (4 atoms): 11 s on 4 vCPUs (Intel Xeon).", "r²SCAN single point, 4 runs (4 atoms): from 10 s (400 k-points, light settings) to 14 s (400 k-points, spin-polarised, light settings) on 4 vCPUs (AMD EPYC), summing to 47 s.", "r²SCAN relaxation (4 atoms, 504 k-points, 4 steps): 18 s on 4 vCPUs (AMD EPYC).", "r²SCAN relaxation (4 atoms, 2,700 k-points, 7 steps): 30 s on 16 vCPUs (AMD EPYC).", "r²SCAN single point with band energies (4 atoms, 540 k-points, bands at 470 k-points): 21 s on 4 vCPUs (AMD EPYC).", "r²SCAN single point with density of states (4 atoms, 1,728 k-points): 26 s on 4 vCPUs (AMD EPYC).", "r²SCAN+SOC single point with density of states (4 atoms, 1,728 k-points): 34 s on 16 vCPUs (AMD EPYC).", "Together these used 25 vCPU-minutes."]}}